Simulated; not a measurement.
{"formula": "SrBi6O4(PO4)4", "space_group": "P-1", "property": "large polarons", "method": {"name": "r²SCAN, by Fröhlich's model and Feynman's solution of it, from the band masses, the Born charges and the vibrations at Γ", "program": "dft", "known_error": "In our tests on six simple semiconductors and halides, the electrons' coupling lay within 20% of the value that follows from measurements in five (listed by Devreese, arXiv:cond-mat/0004497) and was half of it in CuCl (whose measured phonon we took from memory), and holes, edges of d or f bands and compounds of Pb, Bi or Po weren't tested."}, "notes": ["Spin–orbit coupling is left out. Where an edge is made of the levels of Bi, other than s levels, it can change that carrier's mass severalfold, and the other values change with the mass.", "Masses are in electron masses, at the polar phonons' energy from each band edge, and α is the Fröhlich coupling. The model leaves out short-range forces, which can trap a carrier whatever its α.", "Here k is in the reciprocal vectors of the cell that is given.", "The remaining notes are on the crystal's structure and ground state.", "With spin–orbit coupling a gap in r²SCAN is usually too narrow, so it needn't be nearer the real one than the gap without."], "structure": {"cell": {"a": 6.979, "b": 7.625, "c": 9.215, "alpha": 107.25, "beta": 93.22, "gamma": 112.18}, "sites": [["Sr", "1a", 0, 0, 0], ["Bi", "2i", 0.1941, 0.6954, 0.6731], ["Bi", "2i", 0.3322, 0.1262, 0.5102], ["Bi", "2i", 0.4352, 0.7892, 0.0837], ["P", "2i", 0.0475, 0.2684, 0.7581], ["P", "2i", 0.3456, 0.3982, 0.2576], ["O", "2i", 0.0477, 0.7891, 0.4142], ["O", "2i", 0.1228, 0.8269, 0.1556], ["O", "2i", 0.1288, 0.261, 0.2782], ["O", "2i", 0.1493, 0.5005, 0.8333], ["O", "2i", 0.2123, 0.1779, 0.76], ["O", "2i", 0.3226, 0.9057, 0.9011], ["O", "2i", 0.353, 0.3261, 0.0844], ["O", "2i", 0.3737, 0.6196, 0.314], ["O", "2i", 0.4449, 0.9702, 0.6343], ["O", "2i", 0.4805, 0.6218, 0.6457]], "relaxed_in": "r²SCAN", "starting_structure": "a measured one from the Crystallography Open Database"}, "values": {"electron_frohlich_coupling": 5.74, "electron_polaron_binding_meV": null, "electron_polaron_mass_m_e": null, "hole_frohlich_coupling": null, "hole_polaron_binding_meV": null, "hole_polaron_mass_m_e": null, "mean_longitudinal_polar_phonon_meV": 47}, "ground_state": {"method": "r²SCAN", "program": "dft", "energy_above_hull_meV_per_atom": 0, "magnetic_order": "none"}, "notes_on_the_results": {"notes": ["ε∞ is 4.16 and ε₀ is 33.8, and 1/ε∞ − 1/ε₀, as a mean over directions, is 0.208. The longitudinal polar modes that screen most lie between 20 and 135 meV. One mean stands for them only roughly.", "Electrons, at Γ: the conductivity mass is 1.6, and α uses ⟨√m⟩² = 2.4. Summed over the polar modes, α is 5.74, and with a mean phonon of 48 meV the length √(ħ/2mω) is 5.8 Å. The polaron is bound by 304 meV, and its mass is 21. With the band's anisotropy, the coupling adds to the polaron's mass, to first order, as α = 8.64 would in a round band. By direction and band, the masses run from about 0.60 to 13 or more, so one mass stands for them only roughly. The polaron's binding and mass count as no value, since so strongly coupled a carrier may well trap itself and hop, which a large polaron's model doesn't describe.", "Holes, at a point near k = (0.4, 0.19, −0.23): the conductivity mass is 4.9, and α uses ⟨√m⟩² = 4.4. Summed over the polar modes, α is 7.88, and with a mean phonon of 47 meV the length √(ħ/2mω) is 4.3 Å. The polaron is bound by 445 meV, and its mass is 160. With the band's anisotropy, the coupling adds to the polaron's mass, to first order, as α = 8.71 would in a round band. By direction and band, the masses run from about 2.5 to 16 or more, so one mass stands for them only roughly. The polaron's binding and mass are unsure, since so strongly coupled a carrier may well trap itself and hop, which a large polaron's model doesn't describe. None of these numbers for the holes counts as a value, since in some directions their band turns back short of the energy at which its mass is fitted, so that the fitted masses jump from one direction to the next, and since in r²SCAN another valley, or a flat stretch of the band, lies within 0.05 eV of their edge, and the model leaves that out.", "Each band within 0.12 eV of an edge is calculated out to 0.4 Å⁻¹ from it, and interpolated smoothly between the calculated directions. The conductivity mass is from the carriers' mean squared speed in those bands, by Boltzmann's weights. Their kT is set to two fifths of the phonons' energy, so that a parabolic band's current would be carried at that energy.", "For the coupling and the range of masses, a band is taken as a parabola in each direction, which understates α and the polaron's mass where it flattens further out. Where it doesn't reach the phonons' energy, the parabola is fitted where it comes nearest to that, and is rough. In the coupling, a split-off band counts by its Boltzmann factor at 300 K, or is left out if it's over 0.04 eV away and flat in some direction. A polaron's mass is the conductivity mass times the factor that Feynman's whole solution gives for the ellipsoid that best fits its band.", "The remaining notes are on the crystal's structure and ground state.", "Without spin–orbit coupling, a wide gap in r²SCAN of an oxide of Bi is typically within about 10% of the measured edge of absorption."]}, "run_times": {"this_property": ["r²SCAN DFPT Γ-point phonons, permittivity and Born charges with their ground state (31 atoms, 24 k-points, further k-points of its own for the field's response): 2.0 min on 16 vCPUs (AMD EPYC).", "r²SCAN single point with band energies, 8 runs (31 atoms, 24 k-points): from 10 s (bands at 15 k-points) to 47 s (bands at 393 k-points) on 16 vCPUs (AMD EPYC), summing to 2.3 min.", "Together these used 69 vCPU-minutes."]}}